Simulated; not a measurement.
{"formula": "Ti5MoRh4", "space_group": "P4/mmm", "property": "relaxed structure and formation energy", "method": {"name": "r²SCAN", "program": "dft", "known_error": "On alloys and other crystals with few anions or none in our tests, it missed measured formation enthalpies by 0.05 eV per atom and volumes by 1.5% on average. Its competing phases and elements may have used any of our builds. Put on one zero, their energies agreed within 0.13 meV per atom in nine of ten, but about one magnetic run in fifty ended in another state."}, "notes": ["A learned potential took the relaxation's first steps, and DFT finished it. No distortion of lower symmetry was looked for, except any that an order of spins or orbitals brings, so the crystal may be unstable against one.", "The hull is built from a list of measured and predicted phases of these elements, in the same method. Most of those were relaxed by a learned potential and then loosely by DFT, which in a few left the potential's cell as it was.", "In our tests the cohesive energies of 22 transition metals missed by 0.4 eV per atom on average, and a compound carries its elements' errors in proportion.", "The states at the Fermi level are averaged over about 0.1 eV.", "A label such as Ti1 counts that element's sites, in the structure's order.", "The formation energy is relative to ω-Ti (lower in r²SCAN than its usual form), bcc Mo and fcc Rh.", "Our list of phases has no other structure of this formula, so none was compared."], "structure": {"cell": {"a": 3.13, "c": 15.234}, "sites": [["Ti", "1a", 0, 0, 0], ["Ti", "2g", 0, 0, 0.1988], ["Ti", "2g", 0, 0, 0.4016], ["Mo", "1d", 0.5, 0.5, 0.5], ["Rh", "2h", 0.5, 0.5, 0.0983], ["Rh", "2h", 0.5, 0.5, 0.2932]], "relaxed_in": "r²SCAN", "before_relaxation": {"source": "a calculated one from the Alexandria database", "space_group": "P4/mmm", "cell": {"a": 3.149, "c": 15.287}, "sites": [["Ti", "1a", 0, 0, 0], ["Ti", "2g", 0, 0, 0.1991], ["Ti", "2g", 0, 0, 0.4016], ["Mo", "1d", 0.5, 0.5, 0.5], ["Rh", "2h", 0.5, 0.5, 0.0988], ["Rh", "2h", 0.5, 0.5, 0.2939]]}}, "values": {"formation_energy_eV_per_atom": -0.699, "energy_above_hull_meV_per_atom": 50, "cohesive_energy_eV_per_atom": 5.78, "band_gap_eV": 0.0, "states_at_fermi_level_per_eV_per_atom": 0.83, "unenhanced_sommerfeld_coefficient_mJ_per_K2_per_mol_of_atoms": 1.95, "density_g_per_cm3": 8.31, "volume_Å3_per_atom": 14.92, "magnetic_order": "none", "dimensions_of_bonding": 3, "is_polar": false, "nearest_neighbours_Å": {"Ti–Rh": 2.64, "Ti–Mo": 2.67}, "neighbours": {"Ti1": "8 Rh at 2.67 Å and 6 Ti (2 at 3.03 and 4 at 3.13 Å)", "Ti2": "8 Rh (4 at 2.64 and 4 at 2.69 Å) and 6 Ti (1 at 3.03, 1 at 3.09 and 4 at 3.13 Å)", "Ti3": "4 Mo at 2.67 Å, 4 Rh at 2.76 Å and 6 Ti (1 at 3.00, 1 at 3.09 and 4 at 3.13 Å)", "Mo": "8 Ti at 2.67 Å, 4 Mo at 3.13 Å and 2 Rh at 3.15 Å", "Rh1": "8 Ti (4 at 2.67 and 4 at 2.69 Å) and 6 Rh (1 at 2.97, 1 at 3.00 and 4 at 3.13 Å)", "Rh2": "8 Ti (4 at 2.64 and 4 at 2.76 Å), 5 Rh (1 at 2.97 and 4 at 3.13 Å) and 1 Mo at 3.15 Å"}, "lowest_mixture_of_other_formulas": [{"formula": "Ti4MoRh3", "space_group": "I4/mmm", "share_of_atoms": 0.8, "formation_energy_eV_per_atom": -0.732, "structure_is_by_analogy": true}, {"formula": "TiRh", "space_group": "Cmcm", "share_of_atoms": 0.2, "formation_energy_eV_per_atom": -0.814, "structure_is_by_analogy": true}], "energy_above_that_mixture_meV_per_atom": 50}, "notes_on_the_results": {"notes": ["No lower state came from starting with parallel or opposed spins."]}, "run_times": {"relaxation_and_ground_state": ["The learned potential PET-MAD, first guess at the structure, which DFT may not use (10 atoms): 15 s on 4 vCPUs (AMD EPYC).", "r²SCAN single point, 6 runs (10 atoms): from 6 s (256 k-points, light settings) to 12 s (256 k-points, spin-polarised, light settings) on 4 vCPUs (AMD EPYC), summing to 64 s.", "r²SCAN single point, 4 runs (20 atoms, 128 k-points, spin-polarised, light settings): 12 to 17 s each on 16 vCPUs (AMD EPYC), summing to 56 s.", "r²SCAN relaxation, 2 runs (10 atoms): 11 s (288 k-points, 6 steps) and 12 s (576 k-points, 4 steps) on 16 vCPUs (AMD EPYC).", "r²SCAN single point with band energies (10 atoms, 324 k-points, bands at 162 k-points): 12 s on 16 vCPUs (AMD EPYC).", "Together these used 30 vCPU-minutes."]}}